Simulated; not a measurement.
{"what": "The passage of one Mg atom through monolayer GaSe with no defect.", "series": ["Metals through monolayer GaSe with no defect (the metal changes)", "Mg through openings in monolayer GaSe (the opening changes)", "Mg through sheets with no defect (the sheet changes)"], "method": "Plane-wave PAW DFT in our DFT code, with a smooth cutoff about 450 eV, Gaussian smearing of 0.01 eV, a dipole correction and a search for lower electronic states at each minimum and top. Structures, and every value that names no other method, are from r²SCAN+rVV10 on Γ alone, at its own lattice constant. The values of HSE06+rVV10, rev-vdW-DF2, RPBE are single points at those structures, and not their own minima or saddles. HSE06's rVV10 has our DFT code's own fitted damping. RPBE has no dispersion. Each value under energies includes the change that r²SCAN+rVV10 gave on a Γ-centred 3×3 k-mesh. The periodic cell is neutral, with one guest, and the sheet free-standing, with no substrate, metal film or field. Energies are static, with no zero-point or thermal terms, and with collinear spin and no spin–orbit coupling.", "search": "The learned potential PET-MAD-S 1.6 proposed the structures: it dropped the atom on up to ten spots of each face (or of one, where they're alike) and put it at 16 random places in the sheet, all within 2.8 Å of the cell's middle, and relaxed 4 ways through, of which 1 had its minima relaxed in DFT. The minima and tops given here were then relaxed in r²SCAN+rVV10, with every atom free and the cell fixed, the tops by a climbing elastic band. The atom was also dropped on any of the usual sites that those lacked in r²SCAN+rVV10 itself. The path is the lowest over all those hops, which may be joined through copies by symmetry. Hops that looked far lower than the highest weren't climbed. No path was tried on which the atom stays behind in place of one of the sheet's, so a lower route may exist. The landings and the path were chosen on the coarser k-mesh. In choosing the deepest minimum, one more within 0.15 eV of the lowest was also compared on the finer one.", "lab_check": "The barriers are unchecked, as we found no measured one for a metal's passage through a known opening. Against related measurements, mostly on supported sheets or bulk crystals, r²SCAN+rVV10 missed two of our marks. Taking a top under the free atom's energy plus 0.3 eV as passable, it gave 4 of 5 reported outcomes (3 of them inferred with DFT's help), but not the only one that was blocked, Au at bilayer silica. For K on graphene it gave a binding 46% (0.46 eV) stronger, and a height just over 7% lower, than those on graphite, against marks of 25% and 7%. It met our marks on 6 bond lengths in graphene's holes (1.2% off on average; 4 are EXAFS fits of N-doped carbon powders) and on adatoms' sites and magnetism (5 of 6 right, but not Co's site).", "known_errors": "The search can miss a lower path or minimum. A second one, with other random starts and twice the effort, moved 5 of 58 random cases' barriers by over 0.1 eV: one down by 0.4 eV (53%), and four up by 8 to 14%. Another learned potential led DFT to a barrier over 0.1 eV lower in 2 of 27 (by 4 to 5%), and to such a deeper minimum in 1 of 28 (by 7% of its binding). Cells about twice as large moved 10 barriers by 0.05 eV on average (1.5% of their mean, but 45% of the smallest), and their binding energies by up to 7%, though the cases that depend most on the k-mesh weren't among them. In 4 cases VASP, on the same structures, differed by up to 0.02 eV in the barrier (at most 8%) and up to 0.13 eV in the binding energy (29% of that one).", "definitions": "A minimum counts if the guest has pulled none of the sheet's atoms from its place, or else only where no other was found. A landing is the lowest such one that an atom dropped from that side relaxed into, which can lie within the sheet, or at which the proposed paths stopped at over 2.9 Å from the middle on that side, if the way from there has the same top. A barrier is the path's top over that landing, so it leaves out the energy to get away again afterwards. The binding energy is the free atom's and the empty sheet's, less that of the deepest minimum that counts, which needn't lie on the path. A height is over the sheet's middle plane, as that lies about the atom. The solid metal is hcp Mg. An atom is out of its place if it has lost over half of its bonds or, except at a landing, if the guest has taken its site. Such exchanges weren't searched for, and can lie much deeper.", "empty_sheet": {"cell": "Ga32Se32", "unstrained_lattice_constant_A": 3.751, "faces_are_alike": true, "widest_straight_channel_radius_to_the_nuclei_A": 2.17, "cell_moment_muB": {"r²SCAN+rVV10": 0.0, "HSE06+rVV10": 0.0, "rev-vdW-DF2": 0.0, "RPBE": 0.0}, "highest_filled_and_lowest_empty_level_from_the_upper_vacuum_eV": {"r²SCAN+rVV10": [-6.15, -3.47], "HSE06+rVV10": [-6.45, -3.37]}}, "free_atom_moment_muB": {"r²SCAN+rVV10": 0.0, "HSE06+rVV10": 0.0, "rev-vdW-DF2": 0.0, "RPBE": 0.0}, "outcome": "A trap lies on the path, out of which the atom has to climb about 2.0 eV in r²SCAN+rVV10, more than the barrier from above.", "energies": {"barrier_from_above_eV": {"r²SCAN+rVV10": 1.57, "HSE06+rVV10": 1.71, "rev-vdW-DF2": 1.71, "RPBE": 1.77}, "binding_energy_eV": {"r²SCAN+rVV10": 0.14, "HSE06+rVV10": 0.2, "rev-vdW-DF2": 0.19, "RPBE": -0.07}, "top_over_the_free_atom_eV": {"r²SCAN+rVV10": 1.44, "HSE06+rVV10": 1.51, "rev-vdW-DF2": 1.51, "RPBE": 1.85}, "deepest_minimum_over_the_solid_metal_eV": {"r²SCAN+rVV10": 1.68}, "top_over_the_solid_metal_eV": {"r²SCAN+rVV10": 3.25}}, "agreement": {"barrier_from_above": "The 4 functionals span 0.20 eV (13% of r²SCAN+rVV10's value), and agree on the sign.", "binding_energy": "The 4 functionals span 0.27 eV (193% of r²SCAN+rVV10's value), and differ in sign.", "top_over_the_free_atom": "The 4 functionals span 0.41 eV (28% of r²SCAN+rVV10's value), and agree on the sign."}, "landing_from_above": {"height_A": 5.22, "nearest_neighbours_A": {"Se": [3.58, 3.58, 3.59]}, "guest_hirshfeld_moment_muB": 0.0, "guest_bader_charge_e": 0.21, "largest_move_of_a_sheet_atom_A": 0.02, "cell_moment_muB": {"r²SCAN+rVV10": 0.0, "HSE06+rVV10": 0.0, "rev-vdW-DF2": 0.0, "RPBE": 0.0}, "highest_filled_and_lowest_empty_level_from_the_upper_vacuum_eV": {"r²SCAN+rVV10": [-4.67, -3.41], "HSE06+rVV10": [-4.84, -3.35]}}, "top_of_the_path": {"height_A": 0.08, "nearest_neighbours_A": {"Ga": [2.51, 2.59, 2.59, 2.66, 2.73], "Se": [2.66]}, "guest_hirshfeld_moment_muB": 0.0, "guest_bader_charge_e": 1.44, "largest_move_of_a_sheet_atom_A": 0.45, "cell_moment_muB": {"r²SCAN+rVV10": 0.0, "HSE06+rVV10": 0.0, "rev-vdW-DF2": 0.0, "RPBE": 0.0}, "highest_filled_and_lowest_empty_level_from_the_upper_vacuum_eV": {"r²SCAN+rVV10": [-4.32, -3.75], "HSE06+rVV10": [-4.48, -3.67]}, "energy_of_bending_the_sheet_alone_eV": 1.33}, "lower_minimum_with_an_atom_of_the_sheet_out_of_its_place": {"under_the_deepest_that_counts_eV": 0.39, "height_A": 1.75, "from_the_axis_A": 4.01, "nearest_neighbours_A": {"Se": [2.44, 2.56, 2.56], "Ga": [2.66]}, "sheet_bonds_opened": ["Ga–Se from 2.46 to 5.07 Å", "Ga–Se from 2.46 to 3.06 Å", "Ga–Se from 2.46 to 3.08 Å"]}, "path": {"about": "From above to below, in r²SCAN+rVV10, without the finer mesh. Energies count from the landing from above, and the images' include the smearing's entropy.", "steps": [{"minimum_eV": 0.0, "height_A": 5.22, "nearest_neighbours_A": {"Se": [3.58, 3.58, 3.59]}}, {"hop": "climbed", "top_eV": 1.17, "images_height_A": [5.22, 3.62, 2.91, 3.06, 2.0, 1.02, 0.7, 1.03, 1.75], "images_eV": [0.0, 1.16, 0.61, -0.08, -0.33, 0.34, 1.17, 0.4, -0.39], "images_cell_moment_muB": [0, 0, 0, 0, 0, 0, 0, 0, 0], "its_dips_relaxed": [{"minimum_eV": -0.39, "height_A": 1.75, "nearest_neighbours_A": {"Se": [2.44, 2.56, 2.56], "Ga": [2.65]}}]}, {"minimum_eV": -0.39, "height_A": 1.75, "nearest_neighbours_A": {"Se": [2.44, 2.56, 2.57], "Ga": [2.66]}}, {"hop": "climbed", "top_eV": 1.58, "images_height_A": [1.75, 0.94, 0.08, -0.66, -1.41, -2.92, -2.86, -3.43, -5.22], "images_eV": [-0.39, 0.79, 1.58, 1.15, -0.08, 0.04, 1.07, 0.97, 0.0], "images_cell_moment_muB": [0, 0, 0, 0, 0, 0, 0, 0, 0], "its_dips_relaxed": [{"minimum_eV": -0.39, "height_A": -1.75, "nearest_neighbours_A": {"Se": [2.44, 2.56, 2.56], "Ga": [2.66]}}]}, {"minimum_eV": 0.0, "height_A": -5.22, "nearest_neighbours_A": {"Se": [3.58, 3.58, 3.59]}}]}, "structures": {"about": "Cartesian positions in Å, from r²SCAN+rVV10, of the guest and of 24 of the sheet's atoms about its way.", "cell": [[15.003, 0.0, 0.0], [-7.501, 12.993, 0.0], [0.0, 0.0, 19.0]], "empty": ["Ga 0.00 2.17 1.22", "Ga 0.00 2.17 -1.22", "Se 1.88 1.08 2.37", "Se 1.88 1.08 -2.37", "Se 0.00 4.33 2.37", "Se 0.00 4.33 -2.37", "Ga 1.88 -1.08 1.22", "Ga 1.88 -1.08 -1.22", "Se 3.75 -2.17 2.37", "Se 3.75 -2.17 -2.37", "Ga 3.75 2.17 1.22", "Ga 3.75 2.17 -1.22", "Se -3.75 -2.17 2.37", "Se -3.75 -2.17 -2.37", "Ga -3.75 2.17 1.22", "Ga -3.75 2.17 -1.22", "Se -1.88 1.08 2.37", "Se -1.88 1.08 -2.37", "Ga 0.00 -4.33 1.22", "Ga 0.00 -4.33 -1.22", "Ga -1.88 -1.08 1.22", "Ga -1.88 -1.08 -1.22", "Se 0.00 -2.17 2.37", "Se 0.00 -2.17 -2.37"], "landing_from_above": ["Mg 0.00 0.01 5.24", "Ga 0.00 2.17 1.23", "Ga 0.00 2.16 -1.20", "Se 1.89 1.09 2.39", "Se 1.87 1.08 -2.36", "Se 0.00 4.33 2.38", "Se 0.00 4.33 -2.37", "Ga 1.88 -1.08 1.23", "Ga 1.88 -1.08 -1.20", "Se 3.75 -2.17 2.38", "Se 3.75 -2.16 -2.37", "Ga 3.76 2.17 1.21", "Ga 3.76 2.17 -1.23", "Se -3.75 -2.17 2.38", "Se -3.75 -2.16 -2.37", "Ga -3.76 2.17 1.20", "Ga -3.76 2.17 -1.23", "Se -1.89 1.09 2.39", "Se -1.87 1.08 -2.36", "Ga 0.00 -4.34 1.21", "Ga 0.00 -4.34 -1.22", "Ga -1.88 -1.08 1.23", "Ga -1.87 -1.08 -1.20", "Se 0.00 -2.18 2.39", "Se 0.00 -2.16 -2.36"], "top_of_the_path": ["Mg -0.37 0.25 0.06", "Ga 0.13 2.47 1.31", "Ga 0.12 2.42 -1.27", "Se 1.89 1.15 2.38", "Se 1.88 1.08 -2.33", "Se -0.02 4.52 2.49", "Se 0.03 4.48 -2.45", "Ga 1.67 -1.08 1.14", "Ga 1.97 -1.24 -1.30", "Se 3.63 -2.10 2.33", "Se 3.89 -2.22 -2.59", "Ga 3.77 2.18 1.22", "Ga 3.78 2.15 -1.21", "Se -3.98 -2.27 2.65", "Se -3.73 -2.18 -2.41", "Ga -3.77 2.18 1.20", "Ga -3.76 2.20 -1.21", "Se -1.81 1.03 2.16", "Se -1.83 1.13 -2.23", "Ga 0.00 -4.37 1.21", "Ga 0.04 -4.38 -1.23", "Ga -2.09 -1.47 1.29", "Ga -1.77 -1.36 -1.26", "Se -0.06 -2.28 2.48", "Se 0.08 -2.32 -2.55"]}, "run_times": ["relaxation with r²SCAN+rVV10 in our DFT code (4 atoms): 10 s on 8 vCPUs (AMD EPYC).", "starting structures, relaxed by the learned potential PET-MAD-S 1.6 (64 atoms): 26 s on 4 vCPUs (AMD EPYC).", "r²SCAN+rVV10 relaxations in our DFT code, with searches for lower electronic states, 13 runs (64 to 65 atoms): 45 to 454 s each on 16 vCPUs (AMD EPYC, AMD EPYC 9755, Intel Xeon, Intel Xeon 6975P-C).", "a search for resting places and paths, by the learned potential PET-MAD-S 1.6 (65 atoms): 990 s on 8 vCPUs (AMD EPYC).", "r²SCAN+rVV10 climbing elastic band in our DFT code, with a search for lower electronic states at its top, 2 runs (65 atoms): 1,490 to 5,405 s each on 16 vCPUs (Intel Xeon).", "single points in our DFT code, with searches for lower electronic states, by r²SCAN+rVV10, rev-vdW-DF2, RPBE, 5 runs (1 to 65 atoms): 26 to 1,091 s each on 16 vCPUs (AMD EPYC, Intel Xeon).", "HSE06+rVV10 single point in our DFT code, started from r²SCAN+rVV10's, with searches for lower electronic states, 3 runs (1 to 65 atoms): 22 to 29 s each on one H100.", "single points in our DFT code, with searches for lower electronic states, by r²SCAN+rVV10 (64 atoms): 39 s on 16 vCPUs (AMD EPYC).", "HSE06+rVV10 single point in our DFT code, started from r²SCAN+rVV10's, with searches for lower electronic states (64 atoms): 24 s on one H200.", "r²SCAN+rVV10 relaxation of the solid metal in our DFT code (2 atoms): 8 s on 8 vCPUs (AMD EPYC)."]}